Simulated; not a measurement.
{"formula": "CoTe6O13", "space_group": "P-1", "property": "phonon spectrum", "method": {"name": "harmonic phonons by finite displacements in r²SCAN+U", "program": "The DFT code for the forces and phonopy 4.13 for the interpolation, with our own scripts for the force constants and sums", "known_error": "In our tests of r²SCAN on magnetic insulators, mostly with a U, the highest optical frequency at Γ, without any longitudinal shift, was typically 1% from the measured one and at worst 35% (17 crystals), and the entropy, which lacks the spins' part, up to 22% too low (4)."}, "notes": ["The force constants are from frozen waves at 8 distinct wavevectors, on a superlattice that is at least 17 Å across.", "The LO–TO splitting is from Born charges and ε∞ found by perturbation theory with PBEsol+U, on the crystal as relaxed in PBEsol+U, with a U of 3.32 eV on Co, so the longitudinal modes and the highest frequency are less sure than the rest.", "The optical frequencies at Γ are without the shift of the longitudinal modes.", "The sums over the modes are given whether or not the crystal survives to each temperature, and leave out anharmonicity, thermal expansion and the spins' part.", "An instability between the calculated wavevectors could be missed, as could a weak one to a uniform strain.", "The Debye temperature is that of a Debye spectrum with the same mean frequency, and can lie far from the usual one, which rests on the sound waves.", "The dispersion's lines are in the reciprocal axes of the conventional cell, and run from Γ up to the wave that doubles the primitive cell. A point with * is interpolated, which is least sure for the lowest branches, and can make a real mode imaginary. At ζ = 0 the longitudinal modes have their shift for that direction. Only the lowest and the highest modes are listed, and … stands for the rest.", "Wavevectors q are in the reciprocal axes of the conventional cell.", "The values leave out spin–orbit coupling.", "The remaining notes are on the crystal's structure and ground state.", "The crystal's structure is within 0.1 Å of space group R-3.", "In our tests on oxides, the gap in r²SCAN with a U missed measured ones by 0.5 eV on average, and was about as often too wide as too narrow.", "r²SCAN+U can choose the wrong magnetic order, or give one to a crystal that really has none.", "With a U, an order of the d orbitals can distort a crystal far more than it really does."], "caution": "Some of these results are doubtful; see the notes after them.", "structure": {"cell": {"a": 8.655, "b": 8.704, "c": 8.712, "alpha": 71.67, "beta": 71.95, "gamma": 71.95}, "sites": [["Co", "2i", 0.2429, 0.2452, 0.2425], ["Te", "2i", 0.03, 0.9204, 0.3236], ["Te", "2i", 0.0779, 0.6768, 0.9721], ["Te", "2i", 0.1683, 0.4857, 0.5584], ["Te", "2i", 0.3252, 0.0276, 0.9213], ["Te", "2i", 0.4383, 0.836, 0.5118], ["Te", "2i", 0.4873, 0.5578, 0.1672], ["O", "2i", 0.0468, 0.3805, 0.1331], ["O", "2i", 0.1031, 0.422, 0.3972], ["O", "2i", 0.1117, 0.8754, 0.8018], ["O", "2i", 0.1257, 0.1981, 0.8873], ["O", "2i", 0.1372, 0.0432, 0.3803], ["O", "2i", 0.1975, 0.6992, 0.4466], ["O", "2i", 0.1985, 0.8859, 0.1252], ["O", "2i", 0.2988, 0.5544, 0.804], ["O", "2i", 0.3821, 0.1329, 0.0449], ["O", "2i", 0.3973, 0.1033, 0.4216], ["O", "2i", 0.4134, 0.4118, 0.4122], ["O", "2i", 0.4209, 0.3969, 0.1033], ["O", "2i", 0.448, 0.195, 0.6997]], "relaxed_in": "r²SCAN+U (U = 2.3 eV on Co)", "starting_structure": "a measured one from the Crystallography Open Database"}, "values": {"has_imaginary_modes": false, "highest_frequency_cm-1": 788, "optical_frequencies_at_gamma_cm-1": [51, 53, 57, 58, 73, 74, 74, 80, 81, 85, 87, 89, 94, 98, 100, 117, 119, 120, 124, 126, 135, 138, 140, 140, 144, 151, 153, 159, 165, 166, 166, 167, 171, 175, 177, 177, 179, 191, 195, 197, 201, 202, 208, 213, 216, 218, 223, 226, 231, 234, 235, 240, 243, 253, 256, 258, 269, 271, 272, 280, 284, 289, 294, 298, 305, 311, 312, 313, 314, 333, 336, 354, 356, 356, 357, 359, 367, 368, 378, 381, 396, 400, 403, 425, 434, 447, 458, 474, 481, 488, 495, 500, 507, 560, 574, 575, 581, 602, 617, 626, 635, 641, 646, 660, 662, 699, 701, 704, 709, 712, 729, 754, 765, 765, 766, 778, 782], "highest_longitudinal_frequency_at_gamma_cm-1": 785, "frequencies_at_zone_boundary_cm-1": {"q = (1/2, 1/2, 0)": [41, 48, 53, 58, 58, 63, 65, 67, 67, 75, 76, 81, 86, 93, 95, 98, 98, 103, 108, 114, 120, 123, 131, 132, 135, 140, 143, 144, 147, 147, 154, 155, 160, 169, 169, 174, 174, 175, 181, 188, 188, 194, 195, 198, 202, 206, 208, 209, 213, 218, 222, 227, 232, 238, 243, 247, 253, 255, 258, 265, 269, 272, 276, 279, 292, 299, 313, 314, 319, 321, 325, 328, 340, 342, 346, 352, 359, 364, 364, 369, 377, 390, 390, 398, 400, 408, 439, 442, 449, 455, 467, 468, 480, 505, 506, 516, 568, 572, 584, 598, 600, 607, 623, 641, 643, 655, 663, 673, 695, 702, 714, 717, 732, 732, 752, 762, 768, 772, 781, 784], "q = (1/2, 1/2, 1/2)": [41, 41, 42, 43, 61, 63, 67, 68, 70, 74, 74, 75, 84, 86, 91, 96, 97, 104, 110, 111, 126, 131, 131, 135, 135, 140, 140, 142, 145, 150, 156, 165, 165, 167, 176, 176, 180, 181, 183, 183, 185, 188, 190, 194, 196, 211, 213, 214, 214, 216, 218, 222, 224, 224, 241, 247, 256, 256, 259, 262, 278, 282, 286, 289, 295, 298, 300, 311, 311, 311, 315, 316, 337, 339, 345, 347, 356, 362, 366, 368, 369, 371, 379, 404, 406, 410, 436, 444, 450, 453, 473, 478, 495, 497, 509, 517, 574, 579, 581, 590, 602, 605, 639, 641, 647, 650, 651, 668, 704, 706, 709, 710, 714, 736, 749, 767, 770, 776, 777, 788], "q = (1/2, 0, 0)": [41, 42, 46, 46, 55, 59, 63, 68, 73, 76, 80, 82, 85, 89, 94, 98, 99, 105, 113, 119, 120, 126, 127, 129, 134, 139, 145, 146, 148, 149, 156, 160, 162, 166, 168, 169, 175, 178, 181, 187, 189, 191, 199, 200, 202, 205, 205, 212, 216, 219, 228, 230, 236, 239, 243, 243, 250, 257, 261, 266, 269, 274, 274, 281, 294, 300, 309, 311, 314, 321, 326, 329, 332, 346, 350, 350, 362, 363, 368, 369, 375, 380, 395, 402, 402, 424, 435, 445, 454, 456, 464, 467, 480, 499, 508, 510, 568, 568, 582, 585, 608, 618, 630, 639, 646, 647, 670, 671, 700, 701, 711, 711, 732, 733, 756, 758, 771, 774, 779, 782], "q = (1/2, 0, 1/2)": [42, 47, 53, 58, 58, 63, 64, 66, 66, 74, 76, 81, 87, 93, 94, 98, 98, 104, 107, 115, 120, 124, 128, 135, 136, 140, 141, 146, 148, 148, 156, 159, 159, 166, 170, 172, 175, 175, 180, 185, 187, 192, 194, 200, 202, 207, 209, 210, 213, 220, 222, 226, 232, 239, 243, 245, 254, 256, 260, 265, 268, 269, 272, 275, 295, 297, 314, 316, 319, 321, 325, 328, 340, 344, 345, 348, 358, 363, 364, 368, 377, 391, 393, 397, 401, 407, 439, 443, 453, 455, 464, 468, 480, 503, 509, 514, 568, 573, 591, 593, 599, 609, 627, 638, 641, 654, 662, 673, 693, 706, 714, 714, 732, 734, 751, 763, 769, 772, 780, 783], "q = (0, 0, 1/2)": [42, 43, 45, 46, 53, 59, 62, 69, 73, 75, 81, 82, 87, 90, 94, 98, 98, 105, 110, 119, 119, 126, 128, 132, 135, 143, 143, 144, 148, 151, 157, 157, 159, 164, 164, 170, 175, 177, 181, 189, 190, 195, 197, 199, 202, 203, 205, 214, 218, 219, 228, 229, 235, 238, 242, 245, 250, 257, 260, 265, 270, 273, 273, 284, 292, 301, 309, 309, 314, 320, 327, 328, 332, 343, 349, 351, 362, 363, 367, 370, 376, 380, 397, 400, 400, 428, 439, 440, 454, 456, 461, 463, 482, 504, 507, 507, 564, 570, 585, 592, 609, 612, 623, 641, 644, 646, 671, 673, 701, 703, 707, 715, 732, 732, 754, 760, 770, 776, 778, 783], "q = (0, 1/2, 0)": [42, 43, 45, 46, 55, 59, 62, 68, 71, 75, 81, 82, 86, 90, 94, 98, 98, 104, 110, 119, 119, 128, 130, 133, 135, 138, 142, 146, 149, 149, 154, 160, 160, 164, 164, 169, 175, 182, 184, 185, 187, 194, 198, 198, 202, 205, 205, 213, 217, 218, 227, 231, 237, 239, 242, 245, 252, 257, 259, 268, 269, 271, 273, 276, 292, 299, 310, 310, 315, 320, 326, 330, 333, 344, 349, 351, 361, 363, 367, 371, 374, 382, 397, 398, 404, 422, 438, 445, 455, 456, 465, 468, 480, 501, 504, 510, 564, 569, 579, 591, 611, 618, 626, 638, 645, 648, 668, 670, 701, 705, 709, 710, 730, 734, 756, 759, 770, 775, 775, 785], "q = (0, 1/2, 1/2)": [42, 46, 53, 57, 57, 63, 65, 66, 68, 72, 74, 80, 88, 92, 95, 98, 98, 105, 109, 111, 121, 124, 130, 133, 140, 141, 142, 144, 146, 147, 154, 159, 159, 168, 169, 170, 175, 176, 182, 186, 190, 193, 193, 198, 202, 206, 208, 209, 214, 219, 221, 227, 232, 239, 242, 246, 252, 254, 260, 268, 268, 272, 276, 277, 293, 300, 312, 317, 320, 320, 325, 326, 341, 342, 346, 350, 359, 362, 363, 369, 378, 388, 390, 397, 398, 410, 435, 447, 451, 455, 467, 468, 481, 508, 509, 510, 568, 572, 589, 592, 603, 609, 624, 638, 646, 653, 664, 669, 697, 703, 714, 714, 733, 733, 752, 762, 767, 774, 781, 784]}, "dispersion_cm-1": {"(ζ, 0, 0)": {"ζ = 0": [0, 0, 0, 51, 53, 57, 58, 73, 74, 74, 81, 85, 87, 89, 90, 94, 100, "…", 765, 766, 769, 780, 782], "ζ = 1/4*": [22, 25, 38, 52, 53, 58, 63, 65, 71, 79, 82, 84, 86, 88, 91, "…", 762, 767, 773, 779, 783], "ζ = 1/2": [41, 42, 46, 46, 55, 59, 63, 68, 73, 76, 80, 82, 85, 89, 95, "…", 758, 771, 774, 779, 782]}, "(0, ζ, 0)": {"ζ = 0": [0, 0, 0, 51, 53, 57, 58, 73, 74, 74, 80, 85, 87, 89, 91, 94, 100, "…", 765, 766, 768, 778, 784], "ζ = 1/4*": [23, 24, 38, 52, 53, 58, 63, 64, 72, 79, 81, 82, 86, 89, 90, "…", 763, 767, 771, 778, 785], "ζ = 1/2": [42, 43, 45, 46, 55, 59, 62, 68, 71, 75, 81, 82, 86, 90, 94, "…", 759, 770, 775, 775, 785]}, "(0, 0, ζ)": {"ζ = 0": [0, 0, 0, 51, 53, 57, 59, 73, 74, 74, 80, 85, 87, 89, 91, 94, 100, "…", 765, 766, 769, 780, 782], "ζ = 1/4*": [22, 24, 38, 52, 53, 58, 63, 64, 72, 79, 81, 83, 87, 89, 90, "…", 763, 767, 772, 781, 782], "ζ = 1/2": [42, 43, 45, 45, 53, 59, 62, 69, 73, 75, 81, 82, 87, 90, 94, "…", 760, 770, 776, 778, 783]}}, "density_of_states": {"bin_width_cm-1": 40, "percent_of_modes": [1, 8, 8, 10, 10, 8, 8, 5, 6, 6, 3, 4, 3, 0, 3, 3, 4, 3, 2, 4]}, "mean_frequency_cm-1": 324, "mean_frequency_by_element_cm-1": {"Co": 183, "Te": 175, "O": 404}, "debye_temperature_of_the_mean_frequency_K": 622, "widest_gap_cm-1": 43, "branch_groups": [{"branches": 96, "range_cm-1": [0, 517], "kinetic_energy_percent": {"O": 58, "Te": 36}}, {"branches": 12, "range_cm-1": [560, 679], "kinetic_energy_percent": {"O": 93}}, {"branches": 6, "range_cm-1": [693, 738], "kinetic_energy_percent": {"O": 92}}, {"branches": 6, "range_cm-1": [748, 788], "kinetic_energy_percent": {"O": 92}}], "zero_point_energy_meV_per_atom": 60.3, "vibrational_free_energy_meV_per_atom": {"50 K": 60, "100 K": 58, "200 K": 46, "298 K": 26, "600 K": -73, "1000 K": -259}, "vibrational_entropy_J_per_K_mol_atoms": {"50 K": 2.3, "100 K": 6.9, "200 K": 15.9, "298 K": 23.2, "600 K": 38.4, "1000 K": 50.6}, "isochoric_heat_capacity_J_per_K_mol_atoms": {"50 K": 4.2, "100 K": 9.6, "200 K": 16.3, "298 K": 19.7, "600 K": 23.3, "1000 K": 24.3}, "isochoric_specific_heat_at_298_K_J_per_g_K": 0.383, "mean_on_site_force_constant_N_per_m": {"Co": 133, "Te": 391, "O": 194}, "rms_displacement_along_one_axis_at_298_K_Å": {"Co": 0.087, "Te": 0.09, "O": 0.107}, "rms_displacement_along_one_axis_at_0_K_Å": {"Co": 0.043, "Te": 0.035, "O": 0.062}, "rms_displacement_by_axis_at_298_K_Å": {"Co": {"a": 0.089, "b": 0.083, "c": 0.084}, "Te": {"a": 0.087, "b": 0.087, "c": 0.087}, "O": {"a": 0.106, "b": 0.106, "c": 0.107}}}, "ground_state": {"method": "r²SCAN+U", "program": "dft", "energy_above_hull_meV_per_atom": 6, "magnetic_order": "antiferromagnetic"}, "notes_on_the_results": {"notes": ["The zone's boundary is listed only where a wave doubles the cell. The softest mode there has 85% of its kinetic energy on Te and 11% on O. Te moves furthest.", "The forces are those of its calculated antiferromagnetic order at 0 K.", "Its d or f orbitals are ordered, and how its modes split depends on which of their states the search found.", "The remaining notes are on the crystal's structure and ground state.", "The crystal's relaxation began in space group R-3 with 40 atoms in the primitive cell, and didn't keep that symmetry."]}, "run_times": {"this_property": ["r²SCAN+U single point, 541 runs (spin-polarised): from 61 s (40 atoms, 32 k-points) to 6.3 min (80 atoms, 16 k-points) on 16 vCPUs (AMD EPYC), summing to 28 h.", "PBEsol+U single point, 2 runs (40 atoms, 3×3×3 k-mesh, spin-polarised): 31 to 60 s each on 16 vCPUs (AMD EPYC).", "PBEsol+U search for the lowest filling of the orbitals (40 atoms, 8 k-points, spin-polarised, light settings): 12 s on one H100 GPU.", "PBEsol+U relaxation (40 atoms, 3×3×3 k-mesh, spin-polarised, 10 steps): 9.0 min on 4 vCPUs (Intel Xeon 6975P-C).", "PBEsol+U relaxation (40 atoms, 80 k-points, spin-polarised, 2 steps): 7 s on one H100 GPU.", "PBEsol+U single point with band energies (40 atoms, 80 k-points, bands at 53 k-points, spin-polarised): 8 s on one H100 GPU.", "PBEsol+U single point with band energies, 3 runs (40 atoms, 80 k-points, spin-polarised): from 2.7 min (bands at 30 k-points) to 3.7 min (bands at 15 k-points) on 16 vCPUs (Intel Xeon), summing to 9.8 min.", "PBEsol+U DFPT permittivity and Born charges with their ground state (40 atoms, 36 k-points, 4×4×4 k-mesh for the field's response in a reduced basis, spin-polarised): 9.9 min on one H100 GPU.", "phonopy, phonon spectrum and thermal properties from given force constants (40 atoms): 21 s on 4 vCPUs (AMD EPYC).", "phonopy, phonon density of states from given force constants (40 atoms): 7 s on 4 vCPUs (AMD EPYC).", "phonopy, phonon dispersion from given force constants (40 atoms): 2 s on 4 vCPUs (AMD EPYC).", "Together these used 456 vCPU-hours and 10 min of an H100."]}}